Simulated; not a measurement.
{"formula": "Ca2Cu(Te2O4F2)(TeO3)2", "space_group": "P-1", "property": "magnetic ordering temperature, exchange couplings and magnons", "method": {"name": "r²SCAN+U (U = 3 eV on Cu) fit to collinear orders' energies, with a classical Monte Carlo", "program": "The DFT code and UppASD 6.0.2", "known_error": "Our tests had too few crystals with such spins to give its error."}, "notes": ["The couplings are from the energies of collinear orders, with the relaxed crystal held. 14 runs were made, in cells of up to 38 atoms. The k-meshes have 16 to 24 points.", "Without a U, this fit gave KCuF₃ five times its measured temperature, so with spins on Cu its temperatures may be far too high.", "The Curie–Weiss temperature is much rougher than an ordering temperature, and can have the wrong sign where couplings compete.", "A coupling's neighbours are the number of such pairs that an atom of its first site has, on average.", "With the same couplings, quantum spins S would have mean-field and Curie–Weiss temperatures (S + 1)/S times as large as these classical ones.", "With a U the couplings and magnons may still be too strong. Classical spins order too low, which can hide that in the temperature.", "The values leave out spin–orbit coupling.", "The remaining notes are on the crystal's structure and ground state.", "In our tests on ten oxides and oxychlorides of divalent Cu, the gap in r²SCAN with a U missed measured ones by 0.4 eV on average, and was from 1.0 too narrow to 0.4 too wide.", "r²SCAN+U can choose the wrong magnetic order, or give one to a crystal that really has none."], "caution": "Some of these results are doubtful; see the notes after them.", "values": {"neel_temperature_K": 0.96, "mean_field_temperature_K": 7.4, "curie_weiss_temperature_K": -7.4, "model_keeps_the_order": true, "magnon_bandwidth_meV": 3.8, "fastest_magnon_speed_km_per_s": 3.1, "mean_spins_with_what_they_induce_μB": {"Cu": 1.0}, "chief_couplings": [{"pair": "Cu–Cu", "distance_Å": 5.37, "neighbours": 2, "spins": "opposed", "J_meV": -0.94}, {"pair": "Cu–Cu", "distance_Å": 9.09, "neighbours": 2, "spins": "opposed", "J_meV": -0.02}]}, "structure": {"cell": {"a": 5.374, "b": 7.245, "c": 9.089, "alpha": 66.74, "beta": 77.46, "gamma": 75.79}, "sites": [["Ca", "2i", 0.1852, 0.0946, 0.5881], ["Cu", "1a", 0, 0, 0], ["Te", "2i", 0.3495, 0.5412, 0.6596], ["Te", "2i", 0.3854, 0.169, 0.1246], ["O", "2i", 0.1065, 0.0296, 0.1784], ["O", "2i", 0.1615, 0.7897, 0.5537], ["O", "2i", 0.3241, 0.3999, 0.526], ["O", "2i", 0.3365, 0.0511, 0.8742], ["O", "2i", 0.4299, 0.1495, 0.3273], ["F", "2i", -0.0155, 0.5507, 0.2073]], "relaxed_in": "r²SCAN+U (U = 3 eV on Cu)", "starting_structure": "a calculated one from the Open Quantum Materials Database"}, "ground_state": {"method": "r²SCAN+U", "program": "dft", "energy_above_hull_meV_per_atom": 44, "magnetic_order": "antiferromagnetic"}, "notes_on_the_results": {"notes": ["They are fitted to E = −Σ J e·e over pairs of unit vectors, so a positive J favours parallel spins. There are 5 couplings, out to 9.1 Å, which take in those of longer bonds. Of the couplings, 3 are too small to tell from none, and taken as none. The fit misses the energies by 0.01 meV per spin, where those energies span 1.9 meV per spin.", "All of one atom's couplings add up to: Cu +1.92 meV. In such a sum each counts as positive where it favours this order. In the model, parallel spins lie 1.9 meV per spin above this order, with the structure held.", "In the model this order is stable against every small turn, so no spiral, canting or other order lies lower.", "In one direction its order has next to no stiffness, since its layers or chains are hardly coupled or since couplings cancel, and a lone layer or chain of such spins never quite orders. So the Monte Carlo's figure is only an estimate: the temperature at which the order spreads across the finite sample that was simulated, or across one of its layers. Whether and where the real crystal orders would depend on its anisotropy and on quantum fluctuations, which are left out.", "The magnons are from linear spin-wave theory without anisotropy. The long waves' speed in the slowest direction couldn't be settled.", "The remaining notes are on the crystal's structure and ground state.", "The crystal's relaxation moved far from the starting structure."]}, "run_times": {"this_property": ["r²SCAN+U single point, 14 runs (38 atoms, spin-polarised): from 13 s (16 k-points) to 31 s (24 k-points) on 16 vCPUs (AMD EPYC), summing to 4.5 min.", "UppASD, classical Heisenberg Monte Carlo temperature scan with the model's ground state and spin waves (2 spins and 4 couplings per cell, supercells of some thousands of spins): 26 s on 16 vCPUs (AMD EPYC).", "Together these used 80 vCPU-minutes."]}}